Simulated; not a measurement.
{"formula": "Rb4CuHg3F12", "space_group": "I4/mmm", "property": "magnetic ground state among collinear orders", "method": {"name": "r²SCAN+U (U = 3 eV on Cu)", "program": "dft", "known_error": "It can choose the wrong order, or give one to a crystal that really has none, and on three antiferromagnets of divalent Cu in our tests, r²SCAN with a U made the strongest coupling 1.3 to 1.9 times the measured one. Its competing phases and elements may have used any of our builds. Put on one zero, their energies agreed within 0.13 meV per atom in nine of ten, but about one magnetic run in fifty ended in another state."}, "notes": ["The moments are spins alone, and a site's is that within a sphere whose radius is about 0.4 of its atom's shortest bond.", "A label such as F3 counts that element's sites, in the structure's order.", "The values with spin–orbit coupling rest on a further run, with no atom moved and the spins started along c. All the others leave it out.", "In our tests on five chlorides and bromides, the gap in r²SCAN with a U was up to 1.5 eV too narrow. We have tested no fluoride, whose gap may be several eV too narrow.", "With a U, an order of the d orbitals can distort a crystal far more than it really does."], "caution": "Some of these results are doubtful; see the notes after them.", "values": {"magnetic_order": "ferromagnetic", "kind_of_order_is_decided_in_this_method": false, "net_moment_μB_per_formula_unit": 1.0, "magnetisation_T": 0.033, "site_moments_μB": {"Cu": 0.79, "F3": 0.04}, "with_spin_orbit": {"sizes_of_spin_moments_μB": {"Cu": 0.79}, "net_spin_moment_μB_per_formula_unit": 1.0}, "without_it_on_the_same_k_points": {"sizes_of_spin_moments_μB": {"Cu": 0.79}, "net_spin_moment_μB_per_formula_unit": 1.0}, "list_of_orders": [{"order": "spins opposed in half of the Cu–Cu pairs at 7.71 Å", "energy_meV_per_magnetic_atom": -0.2}, {"order": "spins opposed in all of the Cu–Cu pairs at 7.71 Å", "energy_meV_per_magnetic_atom": 0.0}, {"order": "parallel spins", "energy_meV_per_magnetic_atom": 0}, {"order": "no moments", "energy_meV_per_magnetic_atom": 964}]}, "structure": {"cell": {"a": 8.841, "c": 9.03}, "sites": [["Rb", "8f", 0.25, 0.25, 0.25], ["Cu", "2a", 0, 0, 0], ["Hg", "2b", 0, 0, 0.5], ["Hg", "4c", 0, 0.5, 0], ["F", "4d", 0, 0.5, 0.25], ["F", "4e", 0, 0, 0.2575], ["F", "8i", 0.2197, 0, 0], ["F", "8j", 0.242, 0.5, 0]], "relaxed_in": "r²SCAN+U (U = 3 eV on Cu)", "starting_structure": "a calculated one from the Alexandria database"}, "ground_state": {"method": "r²SCAN+U", "program": "dft", "energy_above_hull_meV_per_atom": 17}, "notes_on_the_results": {"notes": ["By their coarse meshes of k-points, the list's energies can be several meV off.", "The crystal's relaxation began in space group Im-3m with 20 atoms in the primitive cell, and didn't keep that symmetry.", "The magnetic order is undecided, since the lowest states are too close to rank with confidence. One of them has opposed spins and no net moment, and the values are for another. The spins lie 7.7 Å or more apart and hardly couple, so they would be paramagnetic at all but the lowest temperatures.", "No state is clearly lower than this one, of those found from four collinear starts. The list's distances and energies, per Cu, are from rougher runs with fewer k-points, on the structure relaxed from parallel spins. With the full k-points, and relaxed only where that promised a gain, the best other state lies 0.2 meV per Cu lower. That is so slight that parallel spins are shown by convention. The gap depends on the order: in r²SCAN+U and on the same k-points, another state, with opposed spins and no net moment, has a gap that is 0.06 eV wider. In the list, the state at +964 is a metal.", "The electrons with a U may settle in several states, and this is the lowest that a search found in this cell. The orbitals with a U have less symmetry than the starting structure, and the atoms were free to follow. A run that starts from free atoms' orbitals, with high parallel spins, ends instead in a metal. That lies 26 meV per atom above the lowest state that a search of the orbitals finds, with both on a starting guess that a learned potential had relaxed and DFT hadn't."]}}